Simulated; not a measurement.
{"formula": "La2CBr2", "space_group": "R-3m", "property": "relaxed structure and formation energy", "method": {"name": "r²SCAN+rVV10", "program": "dft", "known_error": "On layered crystals in our tests, it missed measured formation enthalpies by 0.08 eV per atom and volumes by 1.9% on average. Its competing phases and elements may have used any of our builds. Put on one zero, their energies agreed within 0.13 meV per atom in nine of ten, but about one magnetic run in fifty ended in another state."}, "notes": ["The hull is built from a list of measured and predicted phases of these elements, in the same method. Most of those were relaxed by a learned potential and then loosely by DFT, which in a few left the potential's cell as it was.", "The formation energy is relative to double hcp La, graphite and solid Br₂.", "Our list of phases has no other structure of this formula, so none was compared."], "caution": "Some of these results are doubtful; see the notes after them.", "values": {"formation_energy_eV_per_atom": -1.391, "energy_above_hull_meV_per_atom": 155, "cohesive_energy_eV_per_atom": 5.22, "band_gap_eV": 0.61, "gap_is_direct": true, "least_direct_gap_eV": 0.61, "density_g_per_cm3": 5.31, "volume_Å3_per_atom": 28.14, "magnetic_order": "none", "dimensions_of_bonding": 2, "is_polar": false, "nearest_neighbours_Å": {"La–C": 2.75, "La–Br": 3.06}, "neighbours": {"La": "3 C at 2.75 Å and 3 Br at 3.06 Å [LaC₃Br₃ octahedron, angles 82 to 94°]", "C": "6 La at 2.75 Å", "Br": "3 La at 3.06 Å"}, "shortest_distances_of_other_pairs_Å": {"La–La": 3.73}, "lowest_mixture_of_other_formulas": [{"formula": "La4C2Br5", "space_group": "Immm", "share_of_atoms": 0.733, "formation_energy_eV_per_atom": -1.7, "structure_is_from": "the Materials Project"}, {"formula": "La2CBr", "space_group": "R-3m", "share_of_atoms": 0.267, "formation_energy_eV_per_atom": -1.121, "structure_is_by_analogy": true}], "energy_above_that_mixture_meV_per_atom": 155}, "structure": {"cell": {"a": 4.031, "c": 29.988}, "sites": [["La", "6c", 0, 0, 0.382], ["C", "3a", 0, 0, 0], ["Br", "6c", 0, 0, 0.2184]], "relaxed_in": "r²SCAN+rVV10", "before_relaxation": {"source": "a guess, made by putting other elements into a structure that a learned potential had relaxed, and scaling its cell", "space_group": "R-3m", "cell": {"a": 4.095, "c": 29.126}, "sites": [["La", "6c", 0, 0, 0.3901], ["C", "3a", 0, 0, 0], ["Br", "6c", 0, 0, 0.2248]]}}, "notes_on_the_results": {"notes": ["DFT reaches this structure both by itself and after a learned potential has taken the relaxation's first steps. No distortion of lower symmetry was looked for, except any that an order of spins or orbitals brings, so the crystal may be unstable against one.", "With a gap as narrow as this crystal's, r²SCAN+rVV10 can put the wrong valley lowest, as it does in Ge.", "Through its 3 C and 3 Br, La shares edges with 9 La, and corners with 3 La (La–C–La 180°).", "The strongest bonds, judged by their lengths, form layers, and the shortest contact between those is Br–Br at 3.88 Å.", "No moments survive from a start with parallel spins.", "The band gap is direct, at the zone-boundary point k = (0, 0.5, 1). The conduction bands are as low at the zone-boundary point k = (0.5, 0, 0.5), to within 0.01 eV. Here k is in the reciprocal axes of the conventional cell.", "At its size, the gap in r²SCAN+rVV10 is typically 20 to 40% too narrow, by our tests, and can be under half the real one."]}, "run_times": {"relaxation_and_ground_state": ["The learned potential PET-MAD, first guess at the structure, which DFT may not use (5 atoms): 9 s on 4 vCPUs (AMD EPYC).", "r²SCAN+rVV10 single point, 4 runs (5 atoms): from 8 s (392 k-points) to 17 s (100 k-points, spin-polarised) on 4 vCPUs (Intel Xeon), summing to 46 s.", "r²SCAN+rVV10 relaxation, 3 runs (5 atoms): from 9 s (100 k-points, 4 steps) to 19 s (100 k-points, 5 steps) on 4 vCPUs (Intel Xeon), summing to 40 s.", "r²SCAN+rVV10 relaxation (5 atoms, 338 k-points, 4 steps): 7 s on 16 vCPUs (Intel Xeon).", "r²SCAN+rVV10 single point with band energies, 2 runs (5 atoms, 200 k-points): 9 s (bands at 15 k-points) and 14 s (bands at 106 k-points) on 4 vCPUs (Intel Xeon).", "Together these used 9.7 vCPU-minutes."]}}